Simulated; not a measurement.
{"formula": "Ba5Sb2OSe", "space_group": "P4/mmm", "property": "spin–orbit splittings at the band edges", "method": {"name": "r²SCAN with spin–orbit coupling", "program": "dft", "known_error": "In our tests on 11 semiconductors with no atom heavier than tellurium, r²SCAN's split-off energies were typically 5% under the measured ones (in Carrier and Wei, arXiv:cond-mat/0403409), while its gaps are usually too narrow, and its spin splittings have had only one test against measurement (Sakano et al., arXiv:1205.3005)."}, "notes": ["The bands, and so the gap, were made self-consistent with spin–orbit coupling, with no atom moved.", "The crystal has an inversion, which with time reversal keeps every level twofold, so no band's spins are split.", "The remaining notes are on the crystal's structure and ground state.", "Without spin–orbit coupling, a narrow gap in r²SCAN+rVV10 of a compound of Sb, Te, Hg or Tl can be too wide as well as too narrow.", "With spin–orbit coupling a gap in r²SCAN+rVV10 is usually too narrow, so it needn't be nearer the real one than the gap without."], "caution": "Some of these results are doubtful; see the notes after them.", "structure": {"cell": {"a": 5.152, "c": 12.444}, "sites": [["Ba", "1a", 0, 0, 0], ["Ba", "2e", 0, 0.5, 0.5], ["Ba", "2h", 0.5, 0.5, 0.2518], ["Sb", "2g", 0, 0, 0.2925], ["O", "1d", 0.5, 0.5, 0.5], ["Se", "1c", 0.5, 0.5, 0]], "relaxed_in": "r²SCAN+rVV10", "starting_structure": "a calculated one from the Alexandria database"}, "values": {"r²SCAN_gap_without_the_coupling_eV": 0.9, "r²SCAN_gap_with_the_coupling_eV": 0.72, "valence_top_at": "Γ", "conduction_bottom_at": "Γ", "valence_spin_splitting_meV": 0, "valence_spin_splitting_coefficient_α_eV_Å": 0, "conduction_spin_splitting_meV": 0, "conduction_spin_splitting_coefficient_α_eV_Å": 0}, "ground_state": {"method": "r²SCAN+rVV10", "program": "dft", "energy_above_hull_meV_per_atom": 51, "magnetic_order": "none"}, "notes_on_the_results": {"notes": ["Without the coupling, the valence edge at Γ has three levels within 392 meV. With it, the second pair of levels there lies 234 meV lower than the first, and the third 728 meV lower. The closest fit to one threefold level has a split-off energy of 504 meV. That doesn't count as a value, since levels so far apart may be unrelated, and fit by chance.", "Without the coupling, the conduction edge isn't a threefold level that lies clear of the other bands, so it gets no split-off energy."]}, "run_times": {"this_property": ["r²SCAN single point, 2 runs (9 atoms): 10 s (32 k-points) and 11 s (147 k-points) on 4 vCPUs (AMD EPYC).", "r²SCAN single point with band energies, 2 runs (9 atoms, 72 k-points): 11 s (bands at 3 k-points) and 23 s (bands at 63 k-points) on 4 vCPUs (AMD EPYC).", "r²SCAN+SOC single point with band energies (9 atoms, 64 k-points, with a search for the band edges over many further k-points): 20 s on 16 vCPUs (AMD EPYC).", "Together these used 9.0 vCPU-minutes."]}}